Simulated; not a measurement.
{"formula": "Ca4GeBr4", "space_group": "C2/m", "property": "relaxed structure and formation energy", "method": {"name": "r²SCAN+rVV10", "program": "dft"}, "notes": ["A learned potential took the relaxation's first steps, and DFT finished it. No distortion of lower symmetry was looked for, except any that an order of spins or orbitals brings, so the crystal may be unstable against one.", "The hull is built from a list of measured and predicted phases of these elements, in the same method. Most of those were relaxed by a learned potential and then loosely by DFT, which in a few left the potential's cell as it was.", "A label such as Ca1 counts that element's sites, in the structure's order.", "The formation energy is relative to fcc Ca, diamond Ge and solid Br₂.", "Our list of phases has no other structure of this formula, so none was compared."], "caution": "Some of these results are doubtful; see the notes after them.", "structure": {"cell": {"a": 14.178, "b": 4.286, "c": 10.214, "beta": 119.25}, "sites": [["Ca", "4i", 0.1865, 0, 0.2835], ["Ca", "4i", 0.4152, 0, 0.0985], ["Ge", "2a", 0, 0, 0], ["Br", "4i", 0.197, 0, 0.7966], ["Br", "4i", 0.3857, 0, 0.5834]], "relaxed_in": "r²SCAN+rVV10", "before_relaxation": {"source": "a guess, made by putting other elements into another crystal's structure, and relaxing or resizing it with learned potentials", "space_group": "C2/m", "cell": {"a": 14.474, "b": 4.304, "c": 10.378, "beta": 119.99}, "sites": [["Ca", "4i", 0.1883, 0, 0.2813], ["Ca", "4i", 0.4175, 0, 0.0996], ["Ge", "2a", 0, 0, 0], ["Br", "4i", 0.1984, 0, 0.801], ["Br", "4i", 0.3827, 0, 0.5873]]}}, "values": {"formation_energy_eV_per_atom": -1.787, "energy_above_hull_meV_per_atom": 0, "cohesive_energy_eV_per_atom": 3.88, "band_gap_eV": 0.62, "gap_is_direct": false, "least_direct_gap_eV": 0.72, "density_g_per_cm3": 3.39, "volume_Å3_per_atom": 30.09, "magnetic_order": "none", "dimensions_of_bonding": 3, "is_polar": false, "nearest_neighbours_Å": {"Ca–Ge": 2.81, "Ca–Br": 2.97}, "neighbours": {"Ca1": "1 Ge at 2.81 Å and 5 Br (2 at 2.97, 1 at 2.98 and 2 at 3.05 Å)", "Ca2": "2 Ge at 2.87 Å and 4 Br (1 at 3.09, 1 at 3.12 and 2 at 3.15 Å)", "Ge": "6 Ca (2 at 2.81 and 4 at 2.87 Å) [octahedron, angles 83 to 97°]", "Br1": "5 Ca (2 at 3.05, 1 at 3.12 and 2 at 3.15 Å)", "Br2": "4 Ca (2 at 2.97, 1 at 2.98 and 1 at 3.09 Å)"}, "shortest_distances_of_other_pairs_Å": {"Ca–Ca": 3.82}, "lowest_mixture_of_other_formulas": [{"formula": "CaBr2", "space_group": "R-3m", "share_of_atoms": 0.667, "formation_energy_eV_per_atom": -2.298, "structure_is_from": "Alexandria"}, {"formula": "Ca2Ge", "space_group": "Pnma", "share_of_atoms": 0.333, "formation_energy_eV_per_atom": -0.733, "structure_is_from": "the Materials Project"}], "energy_above_that_mixture_meV_per_atom": -10}, "notes_on_the_results": {"notes": ["With a gap as narrow as this crystal's, r²SCAN+rVV10 can put the wrong valley lowest, as it does in Ge.", "Through its 5 Br, Ca1 shares edges with 5 Ca, and corners with 7 Ca (Ca–Br–Ca 82 to 177°). Through its 4 Br, Ca2 shares edges with 3 Ca, and corners with 9 Ca (Ca–Br–Ca 82 to 177°). That count leaves out Ge.", "The CaBr₂ in the mixture lies 7 meV per atom below a measured form, which is in space group Pnnm (COD 4031227).", "The relaxed crystal is itself among the listed phases, one built by analogy with a form of Sr₄GeBr₄.", "No moments survive from a start with parallel spins.", "The band gap is indirect, from Γ to the zone-boundary point k = (1, 0, 0). The least direct gap lies at the zone-boundary point k = (1, 0, 0). Here k is in the reciprocal axes of the conventional cell.", "At its size, the gap in r²SCAN+rVV10 is typically 20 to 40% too narrow, by our tests, and can be under half the real one."], "on_the_method": {"known_error": "On compounds with a large volume per atom in our tests, it missed measured formation enthalpies by 0.06 eV per atom and volumes by 1.7% on average. Its competing phases and elements may have used any of our builds. Put on one zero, their energies agreed within 0.13 meV per atom in nine of ten, but about one magnetic run in fifty ended in another state."}}, "run_times": {"relaxation_and_ground_state": ["The learned potential PET-MAD, first guess at the structure, which DFT may not use (9 atoms): 15 s on 4 vCPUs (AMD EPYC).", "r²SCAN+rVV10 single point, 2 runs (9 atoms): 15 s (36 k-points, spin-polarised) and 30 s (144 k-points) on 4 vCPUs (Intel Xeon).", "r²SCAN+rVV10 relaxation (9 atoms, 81 k-points, 6 steps): 11 s on 16 vCPUs (Intel Xeon).", "r²SCAN+rVV10 single point with band energies (9 atoms, 108 k-points, bands at 140 k-points): 9 s on 16 vCPUs (AMD EPYC).", "r²SCAN+rVV10 single point with band energies (9 atoms, 108 k-points, bands at 20 k-points): 27 s on 4 vCPUs (Intel Xeon).", "Together these used 11 vCPU-minutes."]}}